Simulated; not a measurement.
{"series": "Loss of L from Zr(OMe)4L as a neutral molecule, in the gas", "what_changes": "the ligand L", "about": "These values are gathered from the members' own records, and the series may have further members that aren't given here. A pair of members is compared in the methods that have both. The methods disagree on it if two put it in opposite orders, each by more than any stated margin, and it's otherwise too close to tell if one is within that margin. Signs are counted likewise. A percentage is null where the mean size is within the margin. Agreement between methods doesn't show that they're right.", "quantities": [{"quantity": "the reaction's enthalpy at 298 K, in kJ/mol", "methods_and_checks": ["Single points, in Gaussian bases, on PBE0-D3(BJ) structures, with shared vibrational and spin–orbit terms. CCSD(T) is in a triple-zeta basis, with MP2's correction to quadruple zeta. A member may never have been made. The check that follows covers only the members that are marked as within it. On 25 measured binding enthalpies of neutral ligands (mostly CO on transition metals, and amines and ethers on group 13), ωB97M-V is off by a mean of 13 kJ/mol (12%), and misses the marks that were set beforehand."], "members": [{"member": "Zr(OMe)4(C2H4) (L = C2H4, ethylene)", "note": "In the lowest form found, C2H4 is only loosely held, over 1.3 times the sum of the covalent radii from the centre.", "ωB97M-V": 11.9, "PBE0-D3(BJ)": 11.6, "r²SCAN-D4": 11.8, "ωB97M(2)": 9.7, "CCSD(T)": 11.3}, {"member": "Zr(OMe)4(CO) (L = CO, carbonyl)", "ωB97M-V": 7.8, "PBE0-D3(BJ)": 9.0, "r²SCAN-D4": 10.5, "ωB97M(2)": 6.6, "CCSD(T)": 6.3}, {"member": "Zr(OMe)4(PH3) (L = PH3, phosphine)", "ωB97M-V": 11.7, "PBE0-D3(BJ)": 13.6, "r²SCAN-D4": 13.2, "ωB97M(2)": 11.2, "CCSD(T)": 11.0}, {"member": "Zr(OMe)4(PMe3) (L = PMe3, trimethylphosphine)", "ωB97M-V": 42.2, "PBE0-D3(BJ)": 47.4, "r²SCAN-D4": 45.2, "ωB97M(2)": 43.1, "CCSD(T)": 43.9}, {"member": "Zr(OMe)4(NH3) (L = NH3, ammine)", "ωB97M-V": 53.1, "PBE0-D3(BJ)": 49.8, "r²SCAN-D4": 53.3, "ωB97M(2)": 52.7, "CCSD(T)": 53.6}, {"member": "Zr(OMe)4(NH2Me) (L = NH2Me, methylamine)", "ωB97M-V": 63.8, "PBE0-D3(BJ)": 59.5, "r²SCAN-D4": 63.9, "ωB97M(2)": 64.1, "CCSD(T)": 66.3}, {"member": "Zr(OMe)4(NHMe2) (L = NHMe2, dimethylamine)", "ωB97M-V": 70.1, "PBE0-D3(BJ)": 63.9, "r²SCAN-D4": 68.5, "ωB97M(2)": 70.6, "CCSD(T)": 73.7}, {"member": "Zr(OMe)4(NMe3) (L = NMe3, trimethylamine)", "ωB97M-V": 71.8, "PBE0-D3(BJ)": 63.4, "r²SCAN-D4": 67.9, "ωB97M(2)": 72.2, "CCSD(T)": 76.2}, {"member": "Zr(OMe)4(py) (L = py, pyridine)", "ωB97M-V": 62.0, "PBE0-D3(BJ)": 57.5, "r²SCAN-D4": 62.5, "ωB97M(2)": 62.6, "CCSD(T)": 64.5}, {"member": "Zr(OMe)4(NCMe) (L = NCMe, acetonitrile)", "ωB97M-V": 26.4, "PBE0-D3(BJ)": 24.6, "r²SCAN-D4": 29.0, "ωB97M(2)": 25.4, "CCSD(T)": 25.9}, {"member": "Zr(OMe)4(OH2) (L = OH2, aqua)", "ωB97M-V": 41.1, "PBE0-D3(BJ)": 36.3, "r²SCAN-D4": 43.6, "ωB97M(2)": 40.2, "CCSD(T)": 40.4}, {"member": "Zr(OMe)4(OMe2) (L = OMe2, dimethyl ether)", "ωB97M-V": 45.7, "PBE0-D3(BJ)": 36.9, "r²SCAN-D4": 44.0, "ωB97M(2)": 45.0, "CCSD(T)": 48.2}, {"member": "Zr(OMe)4(thf) (L = thf, tetrahydrofuran)", "ωB97M-V": 52.9, "PBE0-D3(BJ)": 43.7, "r²SCAN-D4": 50.4, "ωB97M(2)": 51.6, "CCSD(T)": 55.0}, {"member": "Zr(OMe)4(SMe2) (L = SMe2, dimethyl sulfide)", "ωB97M-V": 39.6, "PBE0-D3(BJ)": 39.1, "r²SCAN-D4": 41.2, "ωB97M(2)": 39.6, "CCSD(T)": 40.3}], "agreement": {"margin": 4.0, "all methods": {"on_each_member's_sign": {"agree": 14, "disagree": 0}, "on_each_pair's_order": {"agree": 76, "disagree": 1, "too_close_to_tell": 14}}, "PBE0-D3(BJ) against ωB97M-V": {"on_each_member's_sign": {"agree": 14, "disagree": 0}, "on_each_pair's_order": {"agree": 76, "disagree": 0, "too_close_to_tell": 15}, "mean_difference": -3.13, "mean_absolute_difference_as_percent_of_the_mean_size": 10.1, "mean_absolute_difference_in_changes_between_members_as_percent_of_their_mean_size": 20.2}, "r²SCAN-D4 against ωB97M-V": {"on_each_member's_sign": {"agree": 14, "disagree": 0}, "on_each_pair's_order": {"agree": 78, "disagree": 0, "too_close_to_tell": 13}, "mean_difference": 0.35, "mean_absolute_difference_as_percent_of_the_mean_size": 4.1, "mean_absolute_difference_in_changes_between_members_as_percent_of_their_mean_size": 9.9}, "ωB97M(2) against ωB97M-V": {"on_each_member's_sign": {"agree": 14, "disagree": 0}, "on_each_pair's_order": {"agree": 81, "disagree": 0, "too_close_to_tell": 10}, "mean_difference": -0.393, "mean_absolute_difference_as_percent_of_the_mean_size": 1.8, "mean_absolute_difference_in_changes_between_members_as_percent_of_their_mean_size": 4.1}, "CCSD(T) against ωB97M-V": {"on_each_member's_sign": {"agree": 14, "disagree": 0}, "on_each_pair's_order": {"agree": 82, "disagree": 0, "too_close_to_tell": 9}, "mean_difference": 1.18, "mean_absolute_difference_as_percent_of_the_mean_size": 4.1, "mean_absolute_difference_in_changes_between_members_as_percent_of_their_mean_size": 8.5}}}, {"quantity": "the length of the bond that breaks, in Å", "methods_and_checks": ["Relaxed in PBE0-D3(BJ), in the DFT code. On 33 measured gas-phase bond lengths, PBE0-D3(BJ) is off by a mean of 0.009 Å (0.5%), and passes the marks that were set beforehand."], "members": [{"member": "Zr(OMe)4(CO) (L = CO, carbonyl)", "PBE0-D3(BJ)": 2.966}, {"member": "Zr(OMe)4(PH3) (L = PH3, phosphine)", "PBE0-D3(BJ)": 3.184}, {"member": "Zr(OMe)4(PMe3) (L = PMe3, trimethylphosphine)", "PBE0-D3(BJ)": 2.889}, {"member": "Zr(OMe)4(NH3) (L = NH3, ammine)", "PBE0-D3(BJ)": 2.458}, {"member": "Zr(OMe)4(NH2Me) (L = NH2Me, methylamine)", "PBE0-D3(BJ)": 2.45}, {"member": "Zr(OMe)4(NHMe2) (L = NHMe2, dimethylamine)", "PBE0-D3(BJ)": 2.467}, {"member": "Zr(OMe)4(NMe3) (L = NMe3, trimethylamine)", "PBE0-D3(BJ)": 2.508}, {"member": "Zr(OMe)4(py) (L = py, pyridine)", "PBE0-D3(BJ)": 2.492}, {"member": "Zr(OMe)4(NCMe) (L = NCMe, acetonitrile)", "PBE0-D3(BJ)": 2.524}, {"member": "Zr(OMe)4(OH2) (L = OH2, aqua)", "PBE0-D3(BJ)": 2.442}, {"member": "Zr(OMe)4(OMe2) (L = OMe2, dimethyl ether)", "PBE0-D3(BJ)": 2.45}, {"member": "Zr(OMe)4(thf) (L = thf, tetrahydrofuran)", "PBE0-D3(BJ)": 2.436}, {"member": "Zr(OMe)4(SMe2) (L = SMe2, dimethyl sulfide)", "PBE0-D3(BJ)": 2.93}]}]}